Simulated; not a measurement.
{"formula": "Ag3In(PO4)2", "space_group": "C2/m", "property": "a calculation that gave no result", "of": {"calculation": "a search for hops in a learned potential", "settings": {"ion": "Ag", "by": "vacancy"}}, "method": {"name": "a search for hops in a learned potential, for the crystal as relaxed in r²SCAN", "program": "UPET 0.3.1, and the DFT code"}, "notes": ["The remaining notes are on the crystal's structure and ground state.", "r²SCAN puts Cu's and Ag's filled d levels too high, so such a compound's gap is typically 0.8 to 1.5 eV too narrow, and can close."], "structure": {"cell": {"a": 8.73, "b": 5.52, "c": 7.36, "beta": 94.53}, "sites": [["Ag", "2a", 0, 0, 0], ["Ag", "4i", 0.3378, 0, 0.8298], ["In", "2c", 0, 0, 0.5], ["P", "4i", 0.3386, 0, 0.2926], ["O", "4i", 0.2384, 0, 0.4528], ["O", "4i", 0.2415, 0, 0.109], ["O", "8j", 0.0544, 0.274, 0.7032]], "relaxed_in": "r²SCAN", "starting_structure": "a calculated one from the Materials Project"}, "ground_state": {"method": "r²SCAN", "program": "dft", "energy_above_hull_meV_per_atom": 5, "magnetic_order": "none"}, "notes_on_the_results": {"notes": ["No barrier is given for Ag by vacancies, since the search in the learned potential failed to reach the saddle of a hop that may decide the barrier, and a second search, in PET-OMat, gave no sound path either. So DFT had no sound path to calculate. The search ran in the learned potential PET-MAD, in a supercell of 56 atoms that repeats every 9.2 Å, with the crystal's lattice held. The vacancy and its saddles were then relaxed again in a cell of 280 atoms (15.6 Å), whose energies are given. The potential has no notion of charge. In PET-MAD the perfect supercell is slightly unstable: relaxed from small random shifts, its atoms end up to 0.27 Å from their sites, and its energy falls by 1.4 meV per atom, or 0.08 eV in all. The hops are those of the distorted supercell, with one of each kind standing for the rest. The vacancy is split, with one Ag between two empty sites, Ag1 and Ag2, that lie 3.30 Å apart (that Ag has 3 O at 2.20 to 2.41 Å, 1 more O at 2.97 Å and 3 P at 3.02 to 3.15 Å). It is 0.01 eV higher at Ag2 and 0.05 eV higher at Ag1. Energies are counted from the vacancy's lowest form. The vacancy's lowest hops are one from the split form on Ag1/Ag2 to Ag2, of 2.02 Å, with its saddle at 0.09 eV; one from Ag2 to Ag2, of 3.63 Å along [101], at 0.29 eV; one from the split form on Ag1/Ag2 to Ag2, in which 2 atoms move together, by 3.29 and 1.33 Å, at 0.40 eV; another from the split form on Ag1/Ag2 to Ag2, in which 2 atoms move together, by 3.29 and 1.33 Å, at 0.45 eV; one from Ag2 to Ag1, of 3.29 Å along [2 0 −1], at 0.45 eV. Of 29 candidate hops, 22 were followed to a saddle, and 9 of those proved to be several hops in a row. As the potential relaxes them, without DFT, the hops that it followed to a saddle cross the crystal in the ab plane at 0.40 eV, which is at best an upper limit. That figure doesn't count as a value. Halfway along, and roughly relaxed by the potential in the smaller cell, one hop whose saddle wasn't reached lies at 0.14 eV. The search broke down there, so that is no result. Every barrier, place, length and energy here, but the perfect crystal's, comes from structures that the learned potential relaxed and DFT didn't. Fixed settings of the search for hops, unless a run says otherwise: BFGS relaxes the defect's forms to 0.015 eV/Å or for 150 steps, whichever comes first. A band starts with 5 to 9 images between its ends, and has springs of 1 eV/Å² and the improved tangent. FIRE moves it to 0.3 eV/Å or for 25 steps, and then, with its top image climbing and looser limits for the others, to 0.04 eV/Å or for 80 steps. A band that passes a resting place is split there. A top image that hasn't settled is then moved on its own, by BFGS. A hop is given up if its ends relax to other places, if over 0.12 eV/Å is left on its top image, or if an atom jumps over 2.2 Å between images. In a larger cell BFGS relaxes each form and saddle to 0.01 eV/Å or for 110 steps, with a saddle kept from moving along its band. Any band still running 120 minutes into the search is stopped, and so is any relaxation at 180 minutes. Within one search, any second potential only recalculates the energies, with no atom moved, and its figures aren't given here."]}, "run_times": {"this_calculation": ["The learned potential PET-MAD, relaxations and nudged elastic bands for a vacancy's hops (55 atoms, at least 22 paths, minima and saddles relaxed again with 279 atoms): 71 min on 16 vCPUs (AMD EPYC).", "The learned potential PET-OMat, relaxations and nudged elastic bands for a vacancy's hops (55 atoms, at least 20 paths, minima and saddles relaxed again with 279 atoms): 41 min on 16 vCPUs (AMD EPYC).", "Together these used 30 vCPU-hours."]}}